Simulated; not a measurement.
{"formula": "Mg2AsN3", "space_group": "Cmc2_1", "property": "large polarons", "method": {"name": "r²SCAN, by Fröhlich's model and Feynman's solution of it, from the band masses, the Born charges and the vibrations at Γ", "program": "dft", "known_error": "In our tests on six simple semiconductors and halides, the electrons' coupling lay within 20% of the value that follows from measurements in five (listed by Devreese, arXiv:cond-mat/0004497) and was half of it in CuCl (whose measured phonon we took from memory), and holes, edges of d or f bands and compounds of Pb, Bi or Po weren't tested."}, "notes": ["Spin–orbit coupling is left out. Where the edge is made of the p, d or f levels of As, it can change a mass severalfold, and the other values change with the mass.", "Masses are in electron masses, at the polar phonons' energy from each band edge, and α is the Fröhlich coupling. The model leaves out short-range forces, which can trap a carrier whatever its α.", "Here k is in the reciprocal vectors of the cell that is given.", "The remaining notes are on the crystal's structure and ground state.", "The gap in r²SCAN is typically 20 to 30% too narrow, by our tests."], "values": {"electron_frohlich_coupling": 0.746, "electron_polaron_binding_meV": 67, "electron_polaron_mass_m_e": 0.34, "hole_frohlich_coupling": 1.73, "hole_polaron_binding_meV": 159, "hole_polaron_mass_m_e": 2.3, "mean_longitudinal_polar_phonon_meV": 90}, "structure": {"cell": {"a": 9.93, "b": 5.746, "c": 5.035}, "sites": [["Mg", "8b", 0.1661, 0.163, 0], ["As", "4a", 0, 0.3333, 0.5007], ["N", "4a", 0, 0.3676, 0.8676], ["N", "8b", 0.1494, 0.1884, 0.414]], "relaxed_in": "r²SCAN", "starting_structure": "a calculated one, made by putting other elements into a structure from the Materials Project or the Crystallography Open Database and relaxing it with the learned potential PET-OMat"}, "ground_state": {"method": "r²SCAN", "program": "dft", "energy_above_hull_meV_per_atom": 0, "magnetic_order": "none"}, "notes_on_the_results": {"notes": ["ε∞ is 4.41 and ε₀ is 8.65, and 1/ε∞ − 1/ε₀, as a mean over directions, is 0.110. The longitudinal polar modes that screen most lie between 64 and 111 meV.", "Electrons, at Γ: the conductivity mass is 0.30, and α uses ⟨√m⟩² = 0.30. Summed over the polar modes, α is 0.75, and with a mean phonon of 90 meV the length √(ħ/2mω) is 12.0 Å. The polaron is bound by 67.5 meV, and its mass is 0.34.", "Holes, at the zone-boundary point k = (0, 0, 0.5): the conductivity mass is 1.6, and α uses ⟨√m⟩² = 1.6, over 2 bands. Summed over the polar modes, α is 1.73, and with a mean phonon of 90 meV the length √(ħ/2mω) is 5.1 Å. That is only a few atomic spacings, so the model's values are rough. The polaron is bound by 159 meV, and its mass is 2.3. With the band's anisotropy, the coupling is taken to add to the polaron's mass as α = 2.02 would in a round band. The bands' mixing, which is left out, would make the polaron heavier. By direction and band, the masses run from about 0.65 to 4.4 or more, so one mass stands for them only roughly."]}, "run_times": {"this_property": ["r²SCAN DFPT Γ-point phonons, permittivity and Born charges with their ground state (12 atoms, 72 k-points, 288-point k-mesh for the field's response in a reduced basis): 7.2 min on 16 vCPUs (Intel Xeon).", "r²SCAN single point with band energies, 3 runs (12 atoms, 72 k-points): from 12 s (bands at 7 k-points) to 22 s (bands at 56 k-points) on 4 vCPUs, summing to 56 s.", "Together these used 2.0 vCPU-hours."]}}